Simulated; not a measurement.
{"formula": "MnNi4Zn", "space_group": "C2/m", "property": "electric field gradients and quadrupole couplings", "method": {"name": "r²SCAN", "program": "our DFT code", "known_error": "In our tests on 74 crystals, none a known magnet or with a U, 83 quadrupole couplings lay typically 10% from the measured ones, but small ones can be far off, and in four salts with nearly degenerate d orbitals Fe's Mössbauer splittings were mostly 1.6 to 3 times too large."}, "notes": ["The gradients are for atoms at rest. Vzz is the tensor's principal value of largest size. A coupling is the size of eQVzz/h, for the isotope's tabulated quadrupole moment Q (Stone, IAEA, INDC(NDS)-0833, 2021). A site's number counts its element's sites in the structure's order.", "The gradients are those of the magnetic state, whose order, uneven filling of the orbitals or slight distortion can give a site a gradient or an asymmetry that the structure's symmetry forbids. Where it makes a site's atoms differ, the largest is given. An NQR line leaves out the hyperfine field of that order, which would split it.", "The remaining notes are on the crystal's structure and ground state.", "A non-collinear magnetic order, of which none was calculated, may be lower.", "r²SCAN can give a metal moments that are too large, or that the real one lacks, and can choose the wrong order."], "caution": "Some of these results are doubtful; see the notes after them.", "values": {"sites": {"Mn": {"Vzz_1e21_V_per_m2": 1.43, "asymmetry": 0.84, "Vzz_axis": "along c (towards a neighbouring Zn)", "isotope": "55Mn", "quadrupole_coupling_size_MHz": 11.4, "highest_NQR_line_MHz": 3.1}, "Ni1": {"Vzz_1e21_V_per_m2": -1.69, "asymmetry": 0.85, "isotope": "61Ni", "quadrupole_coupling_size_MHz": 6.64, "highest_NQR_line_MHz": 3.7}, "Ni2": {"Vzz_1e21_V_per_m2": -1.99, "asymmetry": 0.75, "isotope": "61Ni", "quadrupole_coupling_size_MHz": 7.78, "highest_NQR_line_MHz": 4.24}, "Zn": {"Vzz_1e21_V_per_m2": 0.65, "asymmetry": 0.72, "isotope": "67Zn", "quadrupole_coupling_size_MHz": 1.92, "highest_NQR_line_MHz": 0.533}}}, "structure": {"cell": {"a": 8.107, "b": 3.457, "c": 5.134, "beta": 108.69}, "sites": [["Mn", "2a", 0, 0, 0], ["Ni", "4i", 0.3334, 0, 0.1703], ["Ni", "4i", 0.3329, 0, 0.665], ["Zn", "2c", 0, 0, 0.5]], "relaxed_in": "r²SCAN", "starting_structure": "a calculated one from the Alexandria database"}, "ground_state": {"method": "r²SCAN", "program": "our DFT code", "energy_above_hull_meV_per_atom": 101, "magnetic_order": "ferromagnetic", "kind_of_order_is_decided_in_this_method": false}, "notes_on_the_results": {"notes": ["By Löwdin's projections, Mn's d orbitals hold 5.71 electrons, and dxy + dx²−y² − (dxz + dyz)/2 − dz² is 0.00, with z along the axis of Vzz. These counts move charge from anions to cations, so they compare only between sites with like neighbours, and to about 0.03 electron. A positive imbalance makes Vzz more positive, but uneven p orbitals, which aren't counted, often outweigh it.", "The gradient at Ni1 and Ni2 is less sure than the known error says. In our repeats of gradients over 0.3 × 10²¹ V/m² that passed our other checks, our DFT code's and VASP's sizes differed by over a quarter at 17 of 48 sites of Ni and 12 of 44 of Ir, against 4% of all others.", "At Ni1, Ni2 and Zn, a coarser mesh of k-points may change the gradient by up to a quarter, or by 0.04 × 10²¹ V/m² where it is small.", "Where the asymmetry is near 1, Vzz's sign and axis say little.", "The remaining notes are on the crystal's structure and ground state.", "The magnetic order is undecided, since the lowest states are too close to rank with confidence."]}, "run_times": {"this_property": ["Our DFT code, r²SCAN single point with electric field gradients, 2 runs (6 atoms, spin-polarised): 90 s (3,159 k-points) and 2.6 min (5,808 k-points) on 16 vCPUs (AMD EPYC).", "Our DFT code, r²SCAN single point (6 atoms, 1,470 k-points, spin-polarised): 64 s on 16 vCPUs (AMD EPYC).", "Together these used 83 vCPU-minutes."]}}